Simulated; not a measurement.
{"formula": "RhSbTe", "space_group": "Pca2_1", "property": "band gap", "method": {"name": "HSE06, without phonons or spin–orbit coupling, but for the values that name the coupling", "program": "dft", "known_error": "In our tests on 13 compounds of Ru, Rh or Os without moments, to which it gave under 2.3 eV, HSE06's gap was always wider than the measured one, by 0.35 eV on average."}, "notes": ["HSE06's band edges were sought on its k-mesh, at points where the ground state's bands lie at or near their edges, and where its own levels pointed to a narrower gap. So a place that symmetry doesn't fix is usually taken from those bands, and is only rough.", "The change that spin–orbit coupling makes to the gap is from HSE06 made self-consistent with it.", "Coordinates of k are in the reciprocal axes of the conventional cell."], "values": {"band_gap_eV": 0.65, "gap_type": "indirect", "valence_top_at": "near k = (0.33, 0.33, 0)", "conduction_bottom_at": "Γ", "least_direct_gap_eV": 0.89, "least_direct_gap_at": "near k = (0, 0.22, 0)", "band_gap_with_spin_orbit_eV": 0.63, "least_direct_gap_with_spin_orbit_eV": 0.83}, "structure": {"cell": {"a": 6.448, "b": 6.459, "c": 6.443}, "sites": [["Rh", "4a", 0.0033, 0.2466, 0], ["Sb", "4a", 0.1278, 0.1199, 0.371], ["Te", "4a", 0.1249, 0.6271, 0.1235]], "relaxed_in": "r²SCAN", "starting_structure": "a calculated one from the Alexandria database"}, "ground_state": {"method": "r²SCAN", "program": "dft", "energy_above_hull_meV_per_atom": 0, "band_gap_eV": 0.41, "band_gap_with_spin_orbit_eV": 0.4, "magnetic_order": "none"}, "run_times": {"this_property": ["HSE06 single point with band energies, 2 runs (12 atoms): 18 s (3×3×3 k-mesh, bands at 1 k-point) and 38 s (54 k-points, bands at 9 k-points) on 16 vCPUs (AMD EPYC).", "HSE06 single point (12 atoms, 54 k-points): 22 s on 16 vCPUs (AMD EPYC).", "HSE06+SOC single point with band energies (12 atoms, 3×3×3 k-mesh, bands at 1 k-point): 80 s on 32 vCPUs (AMD EPYC).", "Together these used 63 vCPU-minutes."]}}